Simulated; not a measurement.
{"material": "amorphous Al₀.₈Er₀.₂O₁.₅ on monolayer WSe₂", "family": "amorphous insulators on monolayer channels", "design": {"channel": "WSe2", "host": "Al", "guest": "Er", "share": 0.2, "nitrogen": 0}, "what": "one periodic stack of amorphous Al₀.₈Er₀.₂O₁.₅ and monolayer WSe₂, with two interfaces", "formula": "Al45Er11W12H8O88Se24", "method": "A stack is periodic, with one perfect trigonal prismatic sheet of 12 formula units between the two faces of a film of the insulator. The film was melted and quenched alone by the learned potential PET-MAD, with every mass set to 25 u, and four hydrogens on each face, which extra anions balance (two H₂O in an oxide). Restraints kept it within 21 Å, the anions apart, and each hydrogen on an anion near its face. That potential, with D3's dispersion, laid the sheet on the film and set the stack's height. Then r²SCAN+rVV10 relaxed its atoms for up to about eight steps at Γ, and r²SCAN at one other k-point lined up the sheet and the film's middle by the potentials at their atoms. The insulator's edges are medians over 6 cells of the glass alone, which PET-MAD quenched and r²SCAN relaxed. They are from PBE0 with 1/ε∞ of exact exchange, in one snapshot of PET-MAD's zero-point and 300 K vibrations. The sheet is cut from the 2H crystal, as r²SCAN+rVV10 relaxes that. Its edges are the free sheet's in HSE06, each moved as spin–orbit coupling moves r²SCAN's. The code is our DFT code, but for the crystal, the spin–orbit shifts and the glass's ε∞, which are VASP's.", "check_against_measurements": {"summary": "This method failed its check, against 20 barriers for holes by photoemission on MoS₂ and WS₂ of one or more layers. A change of insulator was 1.31 eV off (root mean square), where 0.5 was allowed and predicting no change gives 1.28. The values were 1.0 eV off, and the worst, one each of TiO₂ and ZnO, 2.5 eV. Three changes of channel on silica were 0.95 eV off, against 0.57. Six conduction edges by internal photoemission were from 0.4 eV too low to 1.4 eV too high. These figures are from before hydrogen was tethered to the anions in the melt. The channel's gap, which the barrier for electrons subtracts, is unchecked, as are the density, the permittivity and the bonds.", "properties": {}}, "known_limit": "Where our DFT code holds a lanthanide's 4f shell in the core, it uses pslibrary's PAW files with an added f projector. That projector was set by agreement with VASP, so a repeat in VASP isn't wholly independent.", "caveats": ["The barriers rest on the dipoles of the film's faces, which the potential and the assumed amount of hydrogen set, and the standard errors leave that out. The potential feels no long-range field, and nothing keeps a film unpolarised. So a stack's barriers are for the film's middle, between faces whose own can differ by 2 eV. An insulator that is grown on a sheet may meet it quite differently, and its screening of the sheet's gap isn't included.", "A stack has a gap if r²SCAN gives it over 0.3 eV at its one k-point. The others are averaged in, and the mean is unsound if they are the majority.", "The learned potential treated Er as Y. DFT has Er with its 4f shell in the core, so the edges leave out any 4f levels.", "By our own rule, a cell is partly crystallised if its cations' strongest Bragg peak is over half a perfect crystal's. Glassy ones have 0.15 to 0.4 of it, and some lie between.", "The hybrid's gaps of these glasses can miss those of real films by about 2 eV either way. Silica's is 9.9 eV against a measured 8.9 (Afanas'ev and Stesmans, 2000).", "The quick quench leaves defects in some films, such as molecules of water, or silicon with under four anions."], "this_stack": {"electron_barrier_ev": 1.902, "hole_barrier_ev": 3.164, "r2scan_gap_at_one_k_point_ev": 2.289}, "mean_of_all_stacks": {"electron_barrier_ev": 1.662, "hole_barrier_ev": 3.405, "percent_with_a_gap": 100.0}, "partly_crystallised": false, "strongest_bragg_peak_of_the_cations": 0.348, "closest_pair_across_without_hydrogen": {"atoms": "Se–O", "angstrom": 3.06}, "hydrogens_on_no_anion": 0, "oxygens_with_two_or_more_hydrogens": 1, "quench_ps": 15.0, "structure_from_learned_potential": {"lattice_angstrom": [[11.424, 0.0, 0.0], [-5.712, 9.894, 0.0], [0.0, 0.0, 26.844]], "sites_fractional": [["W", 0.1593, 0.6711, 0.0563], ["Se", 0.8254, 0.3381, 0.9938], ["Se", 0.8252, 0.3374, 0.1178], ["W", 0.3255, 0.0053, 0.0561], ["Se", 0.9931, 0.6715, 0.9947], ["Se", 0.9916, 0.6722, 0.1179], ["W", 0.1588, 0.1715, 0.0555], ["Se", 0.8257, 0.8379, 0.9933], ["Se", 0.8261, 0.8407, 0.1165], ["W", 0.3245, 0.5038, 0.0561], ["Se", 0.993, 0.1724, 0.9931], ["Se", 0.9917, 0.171, 0.1173], ["W", 0.4921, 0.8385, 0.0559], ["Se", 0.1591, 0.5049, 0.9939], ["Se", 0.1583, 0.5042, 0.1181], ["W", 0.4906, 0.3362, 0.0562], ["Se", 0.1594, 0.0052, 0.9935], ["Se", 0.1584, 0.0052, 0.1178], ["W", 0.6594, 0.6728, 0.0561], ["Se", 0.3255, 0.3379, 0.9937], ["Se", 0.3247, 0.3374, 0.1179], ["W", 0.8258, 0.006, 0.0547], ["Se", 0.4919, 0.6706, 0.9946], ["Se", 0.4924, 0.6718, 0.1178], ["W", 0.6586, 0.1711, 0.0556], ["Se", 0.3248, 0.8382, 0.9945], ["Se", 0.3258, 0.8384, 0.118], ["W", 0.8256, 0.504, 0.0563], ["Se", 0.4918, 0.1709, 0.9937], ["Se", 0.4926, 0.171, 0.1182], ["W", 0.9928, 0.8396, 0.0555], ["Se", 0.6573, 0.504, 0.9955], ["Se", 0.6588, 0.5055, 0.1178], ["W", 0.9921, 0.338, 0.0556], ["Se", 0.6578, 0.0044, 0.9932], ["Se", 0.6594, 0.0047, 0.1174], ["Al", 0.4635, 0.956, 0.714], ["O", 0.6412, 0.2904, 0.4767], ["Al", 0.8688, 0.6275, 0.5437], ["O", 0.6955, 0.8925, 0.5938], ["O", 0.6018, 0.5808, 0.696], ["Al", 0.3933, 0.3368, 0.8255], ["O", 0.3816, 0.4434, 0.7761], ["O", 0.0135, 0.014, 0.3837], ["O", 0.0904, 0.7106, 0.2646], ["O", 0.9737, 0.5534, 0.807], ["O", 0.6946, 0.2561, 0.8414], ["Al", 0.9899, 0.4862, 0.3855], ["O", 0.781, 0.7305, 0.216], ["Al", 0.3916, 0.0599, 0.6215], ["O", 0.0878, 0.328, 0.6502], ["O", 0.8209, 0.2225, 0.7601], ["O", 0.2266, 0.3364, 0.4064], ["Al", 0.9251, 0.2639, 0.6236], ["Er", 0.4447, 0.3466, 0.5999], ["Er", 0.3344, 0.6852, 0.4485], ["Al", 0.861, 0.11, 0.7285], ["O", 0.4622, 0.7622, 0.5282], ["Er", 0.0315, 0.4021, 0.7825], ["O", 0.418, 0.5939, 0.6014], ["Er", 0.4029, 0.9613, 0.3493], ["Al", 0.2606, 0.9057, 0.4628], ["O", 0.7823, 0.9532, 0.7586], ["Al", 0.6596, 0.0207, 0.6249], ["O", 0.3643, 0.961, 0.8552], ["O", 0.7573, 0.4503, 0.5512], ["Al", 0.0335, 0.7503, 0.318], ["O", 0.8886, 0.3982, 0.6291], ["Al", 0.0139, 0.5684, 0.6315], ["O", 0.6083, 0.2873, 0.2963], ["O", 0.9686, 0.6248, 0.3651], ["O", 0.49, 0.8188, 0.3301], ["O", 0.4575, 0.0882, 0.6823], ["O", 0.1827, 0.5746, 0.3924], ["O", 0.0103, 0.9811, 0.8035], ["Al", 0.2417, 0.6478, 0.6981], ["O", 0.5088, 0.1672, 0.3874], ["O", 0.793, 0.6017, 0.4823], ["Al", 0.656, 0.237, 0.3497], ["O", 0.5204, 0.7098, 0.8079], ["O", 0.9845, 0.672, 0.6727], ["Er", 0.0501, 0.8539, 0.6252], ["O", 0.3609, 0.874, 0.4187], ["O", 0.5141, 0.3402, 0.7254], ["Al", 0.8206, 0.1506, 0.5234], ["Er", 0.5664, 0.7257, 0.6566], ["O", 0.8085, 0.7363, 0.4038], ["O", 0.25, 0.1008, 0.7393], ["O", 0.5965, 0.6437, 0.301], ["O", 0.5299, 0.2105, 0.5791], ["Er", 0.746, 0.4624, 0.8178], ["O", 0.4412, 0.794, 0.89], ["O", 0.4025, 0.0502, 0.4974], ["O", 0.3344, 0.3833, 0.6667], ["Al", 0.8623, 0.9231, 0.5674], ["Al", 0.5207, 0.1094, 0.83], ["O", 0.0772, 0.7951, 0.7642], ["O", 0.3156, 0.8034, 0.7306], ["Al", 0.7179, 0.3334, 0.5994], ["O", 0.7722, 0.6922, 0.7963], ["Al", 0.8024, 0.3434, 0.4493], ["O", 0.6401, 0.7422, 0.492], ["O", 0.2223, 0.2529, 0.839], ["O", 0.272, 0.0602, 0.4298], ["Er", 0.2986, 0.7658, 0.5721], ["O", 0.8666, 0.7724, 0.5719], ["Al", 0.6638, 0.9417, 0.3403], ["O", 0.1406, 0.2123, 0.4889], ["Al", 0.974, 0.6243, 0.738], ["Al", 0.1292, 0.9589, 0.3956], ["Al", 0.4837, 0.6619, 0.3368], ["Er", 0.1478, 0.1674, 0.6713], ["Al", 0.3748, 0.5934, 0.778], ["O", 0.7977, 0.5014, 0.738], ["O", 0.4888, 0.0538, 0.7675], ["Al", 0.9159, 0.6625, 0.4284], ["Al", 0.0654, 0.1597, 0.8117], ["O", 0.0185, 0.657, 0.5766], ["Er", 0.0032, 0.1828, 0.4219], ["Al", 0.7529, 0.7555, 0.2772], ["O", 0.1937, 0.5964, 0.6336], ["Al", 0.4809, 0.6076, 0.5304], ["O", 0.8248, 0.1149, 0.6629], ["O", 0.5639, 0.9122, 0.6773], ["O", 0.3206, 0.5101, 0.3204], ["Al", 0.6699, 0.4682, 0.6976], ["O", 0.5536, 0.503, 0.5424], ["O", 0.0252, 0.0458, 0.5897], ["O", 0.9037, 0.7908, 0.3115], ["O", 0.0729, 0.8231, 0.4407], ["Al", 0.6691, 0.7479, 0.4273], ["O", 0.0792, 0.5483, 0.7216], ["Al", 0.7792, 0.165, 0.8227], ["Al", 0.8313, 0.8699, 0.8009], ["O", 0.6276, 0.0165, 0.8386], ["O", 0.7239, 0.828, 0.8588], ["Al", 0.4486, 0.1807, 0.4467], ["Al", 0.4414, 0.4456, 0.7166], ["Er", 0.2182, 0.7651, 0.8081], ["Al", 0.0931, 0.9532, 0.7497], ["O", 0.8143, 0.5717, 0.8941], ["Al", 0.3015, 0.3502, 0.4654], ["O", 0.2336, 0.5821, 0.8048], ["O", 0.0426, 0.1988, 0.7464], ["O", 0.7389, 0.1801, 0.5864], ["O", 0.9471, 0.2055, 0.8384], ["O", 0.456, 0.2252, 0.8124], ["O", 0.65, 0.4062, 0.6393], ["Al", 0.5388, 0.0917, 0.5367], ["O", 0.6438, 0.0799, 0.3374], ["Al", 0.5827, 0.8521, 0.8513], ["O", 0.4483, 0.3316, 0.4682], ["O", 0.0205, 0.9494, 0.6916], ["Al", 0.8615, 0.8783, 0.3597], ["O", 0.5527, 0.4827, 0.8489], ["O", 0.2461, 0.3347, 0.5778], ["O", 0.3764, 0.6143, 0.7111], ["Al", 0.4265, 0.1638, 0.7423], ["O", 0.736, 0.9135, 0.3969], ["Al", 0.2505, 0.4496, 0.6244], ["Al", 0.6384, 0.8835, 0.5202], ["O", 0.5026, 0.6591, 0.4025], ["O", 0.6422, 0.0378, 0.5079], ["O", 0.7981, 0.3483, 0.3836], ["O", 0.9693, 0.2399, 0.5615], ["Al", 0.1939, 0.4387, 0.3681], ["O", 0.2929, 0.1406, 0.6243], ["Al", 0.6312, 0.6535, 0.8327], ["O", 0.7784, 0.9127, 0.3057], ["O", 0.8322, 0.9965, 0.5151], ["O", 0.0173, 0.3406, 0.3661], ["O", 0.4944, 0.979, 0.592], ["O", 0.2515, 0.8917, 0.6179], ["Al", 0.1002, 0.2018, 0.552], ["O", 0.3431, 0.5107, 0.4901], ["O", 0.2328, 0.7657, 0.5006], ["O", 0.9412, 0.5128, 0.4479], ["Al", 0.6352, 0.4398, 0.5009], ["O", 0.1759, 0.9006, 0.342], ["O", 0.8716, 0.2418, 0.4676], ["H", 0.6601, 0.3093, 0.2663], ["H", 0.0454, 0.6228, 0.2496], ["H", 0.874, 0.7574, 0.21], ["H", 0.3463, 0.453, 0.3027], ["H", 0.4177, 0.7219, 0.9135], ["H", 0.3859, 0.9187, 0.8827], ["H", 0.8996, 0.6084, 0.9118], ["H", 0.7463, 0.5433, 0.9205]]}, "structure_after_r2scan": {"lattice_angstrom": [[11.424, 0.0, 0.0], [-5.712, 9.894, 0.0], [0.0, 0.0, 26.844]], "sites_fractional": [["W", 0.1608, 0.7019, 0.0525], ["Se", 0.8267, 0.3683, 0.9897], ["Se", 0.8265, 0.3675, 0.1143], ["W", 0.3265, 0.035, 0.0521], ["Se", 0.9943, 0.7022, 0.9907], ["Se", 0.9932, 0.7022, 0.1144], ["W", 0.1598, 0.2018, 0.0517], ["Se", 0.8267, 0.8683, 0.9893], ["Se", 0.8273, 0.8709, 0.1144], ["W", 0.3269, 0.5347, 0.0524], ["Se", 0.9937, 0.2023, 0.9892], ["Se", 0.9928, 0.2015, 0.1139], ["W", 0.4933, 0.8685, 0.052], ["Se", 0.161, 0.5357, 0.9898], ["Se", 0.1598, 0.5345, 0.1144], ["W", 0.4922, 0.3672, 0.0523], ["Se", 0.1599, 0.0352, 0.9896], ["Se", 0.1599, 0.0355, 0.1143], ["W", 0.6615, 0.7035, 0.0528], ["Se", 0.3266, 0.3684, 0.9897], ["Se", 0.326, 0.3676, 0.1145], ["W", 0.8268, 0.0353, 0.0513], ["Se", 0.4944, 0.7013, 0.9906], ["Se", 0.4938, 0.7023, 0.1147], ["W", 0.6598, 0.2016, 0.0517], ["Se", 0.3264, 0.8685, 0.9901], ["Se", 0.3271, 0.8688, 0.1146], ["W", 0.8265, 0.5343, 0.0525], ["Se", 0.4928, 0.2014, 0.9896], ["Se", 0.4935, 0.2012, 0.1144], ["W", 0.9929, 0.8695, 0.0521], ["Se", 0.6588, 0.5352, 0.9914], ["Se", 0.6597, 0.5349, 0.1148], ["W", 0.9934, 0.3685, 0.0518], ["Se", 0.6592, 0.0347, 0.9893], ["Se", 0.6606, 0.0353, 0.1139], ["Al", 0.4645, 0.9484, 0.7145], ["O", 0.6395, 0.2794, 0.4777], ["Al", 0.8656, 0.6183, 0.5451], ["O", 0.6945, 0.8823, 0.5962], ["O", 0.5989, 0.5742, 0.695], ["Al", 0.3971, 0.333, 0.8246], ["O", 0.3808, 0.437, 0.7756], ["O", 0.0138, 0.0066, 0.3865], ["O", 0.0836, 0.6984, 0.2655], ["O", 0.9604, 0.536, 0.8083], ["O", 0.6961, 0.2486, 0.8414], ["Al", 0.9892, 0.477, 0.3876], ["O", 0.7821, 0.7333, 0.2161], ["Al", 0.3898, 0.0507, 0.6225], ["O", 0.0884, 0.3175, 0.6494], ["O", 0.8274, 0.2282, 0.7609], ["O", 0.2263, 0.326, 0.4081], ["Al", 0.9244, 0.2558, 0.624], ["Er", 0.4431, 0.3345, 0.6017], ["Er", 0.3344, 0.6761, 0.4509], ["Al", 0.867, 0.1152, 0.73], ["O", 0.4612, 0.7527, 0.5307], ["Er", 0.0315, 0.4023, 0.7876], ["O", 0.4134, 0.584, 0.6026], ["Er", 0.4038, 0.9513, 0.3531], ["Al", 0.2604, 0.8948, 0.4647], ["O", 0.7855, 0.9667, 0.7657], ["Al", 0.6593, 0.0114, 0.6264], ["O", 0.3643, 0.9637, 0.8567], ["O", 0.7561, 0.4402, 0.5521], ["Al", 0.0333, 0.7423, 0.3197], ["O", 0.8891, 0.3911, 0.6298], ["Al", 0.0129, 0.562, 0.6323], ["O", 0.6214, 0.28, 0.2947], ["O", 0.9691, 0.6164, 0.3669], ["O", 0.4883, 0.8103, 0.3322], ["O", 0.459, 0.081, 0.6832], ["O", 0.1831, 0.5652, 0.3961], ["O", 0.0136, 0.9794, 0.8039], ["Al", 0.2375, 0.6381, 0.6985], ["O", 0.5065, 0.1576, 0.3881], ["O", 0.7902, 0.5925, 0.4838], ["Al", 0.6553, 0.2285, 0.3504], ["O", 0.5215, 0.7033, 0.8058], ["O", 0.9913, 0.6677, 0.6752], ["Er", 0.0488, 0.8437, 0.6266], ["O", 0.3634, 0.8633, 0.4214], ["O", 0.5147, 0.334, 0.7256], ["Al", 0.8206, 0.139, 0.5234], ["Er", 0.5589, 0.7145, 0.6565], ["O", 0.808, 0.7276, 0.4054], ["O", 0.2511, 0.0937, 0.7403], ["O", 0.599, 0.6405, 0.3021], ["O", 0.527, 0.2004, 0.5805], ["Er", 0.7377, 0.4456, 0.8163], ["O", 0.4253, 0.7817, 0.8821], ["O", 0.4024, 0.0394, 0.4992], ["O", 0.3328, 0.3713, 0.667], ["Al", 0.8612, 0.9133, 0.5699], ["Al", 0.523, 0.1054, 0.831], ["O", 0.0835, 0.7883, 0.7681], ["O", 0.3163, 0.7956, 0.7307], ["Al", 0.7172, 0.3248, 0.6005], ["O", 0.7776, 0.6985, 0.7932], ["Al", 0.8009, 0.3321, 0.4504], ["O", 0.6369, 0.7298, 0.4935], ["O", 0.227, 0.2511, 0.8395], ["O", 0.2725, 0.0489, 0.4315], ["Er", 0.2985, 0.758, 0.5734], ["O", 0.8655, 0.763, 0.5747], ["Al", 0.6624, 0.9338, 0.3422], ["O", 0.1376, 0.2016, 0.4899], ["Al", 0.9744, 0.6164, 0.7414], ["Al", 0.1289, 0.9494, 0.3976], ["Al", 0.4836, 0.6541, 0.3383], ["Er", 0.1475, 0.1569, 0.6724], ["Al", 0.3727, 0.5858, 0.7775], ["O", 0.7961, 0.4986, 0.7386], ["O", 0.483, 0.0414, 0.769], ["Al", 0.9142, 0.653, 0.4302], ["Al", 0.0704, 0.159, 0.8115], ["O", 0.0156, 0.6504, 0.578], ["Er", 0.0073, 0.1767, 0.4233], ["Al", 0.756, 0.7542, 0.2783], ["O", 0.1911, 0.592, 0.6343], ["Al", 0.4788, 0.5967, 0.5316], ["O", 0.8249, 0.1094, 0.6646], ["O", 0.5643, 0.9025, 0.6788], ["O", 0.32, 0.5032, 0.3224], ["Al", 0.67, 0.464, 0.6975], ["O", 0.55, 0.4908, 0.5445], ["O", 0.0252, 0.0362, 0.592], ["O", 0.9046, 0.7849, 0.3133], ["O", 0.072, 0.8132, 0.4427], ["Al", 0.6675, 0.7375, 0.4288], ["O", 0.0789, 0.5389, 0.7249], ["Al", 0.7811, 0.1568, 0.8222], ["Al", 0.8345, 0.8727, 0.8025], ["O", 0.6268, 0.011, 0.8403], ["O", 0.7199, 0.82, 0.8596], ["Al", 0.4485, 0.1704, 0.4482], ["Al", 0.4404, 0.4379, 0.7163], ["Er", 0.237, 0.7725, 0.8075], ["Al", 0.0949, 0.9444, 0.7514], ["O", 0.8135, 0.5651, 0.8887], ["Al", 0.2999, 0.3402, 0.4674], ["O", 0.236, 0.5812, 0.8062], ["O", 0.0479, 0.1972, 0.7463], ["O", 0.7373, 0.1712, 0.5882], ["O", 0.9511, 0.2034, 0.8385], ["O", 0.4627, 0.2234, 0.8118], ["O", 0.6482, 0.3976, 0.6399], ["Al", 0.5387, 0.0818, 0.5384], ["O", 0.639, 0.0696, 0.3394], ["Al", 0.5802, 0.8447, 0.8492], ["O", 0.4461, 0.3204, 0.47], ["O", 0.0228, 0.9401, 0.693], ["Al", 0.8611, 0.8714, 0.3619], ["O", 0.5585, 0.4793, 0.8459], ["O", 0.2486, 0.3235, 0.5776], ["O", 0.3733, 0.6053, 0.7107], ["Al", 0.4274, 0.157, 0.7424], ["O", 0.7333, 0.9029, 0.3987], ["Al", 0.2506, 0.4367, 0.6244], ["Al", 0.6372, 0.8722, 0.5214], ["O", 0.5002, 0.6494, 0.4041], ["O", 0.6418, 0.0275, 0.5097], ["O", 0.7972, 0.3391, 0.3849], ["O", 0.9673, 0.2279, 0.5622], ["Al", 0.1945, 0.4307, 0.3707], ["O", 0.2924, 0.1325, 0.627], ["Al", 0.6361, 0.6503, 0.8299], ["O", 0.7801, 0.9089, 0.3078], ["O", 0.8304, 0.984, 0.5171], ["O", 0.018, 0.3317, 0.3689], ["O", 0.4927, 0.9684, 0.5937], ["O", 0.249, 0.8839, 0.617], ["Al", 0.0994, 0.191, 0.5534], ["O", 0.3409, 0.5012, 0.4912], ["O", 0.2329, 0.7535, 0.5021], ["O", 0.9385, 0.5024, 0.4497], ["Al", 0.6326, 0.4289, 0.5024], ["O", 0.1778, 0.891, 0.3443], ["O", 0.8716, 0.2302, 0.4677], ["H", 0.6713, 0.3669, 0.2795], ["H", 0.0367, 0.6092, 0.2518], ["H", 0.8743, 0.7583, 0.2091], ["H", 0.3414, 0.446, 0.3025], ["H", 0.3845, 0.69, 0.8938], ["H", 0.3823, 0.9196, 0.8843], ["H", 0.9048, 0.6039, 0.901], ["H", 0.7552, 0.5521, 0.9172]]}, "definitions": "The barrier for holes is the channel's valence edge less the insulator's, and that for electrons is the insulator's conduction edge less the channel's. By our own rule, the glass's valence edge passes over one filled level for every 20 anions, which in oxides usually puts it 0.2 to 0.7 eV under the highest, and with nitrogen can put it further. Its conduction edge passes over up to as many empty levels that are spread over fewer than ten atoms.", "run_times": ["r²SCAN and HSE06 on the channel in our DFT code, 2 runs (3 to 12 atoms): 24 to 45 s each on 16 vCPUs (AMD EPYC, Intel Xeon).", "melt, quench and vibrations of the glass with PET-MAD, 6 runs (115 atoms): 2,138 to 3,420 s each on 4 vCPUs (AMD EPYC).", "r²SCAN relaxation of the glass in our DFT code, 6 runs (115 atoms): 118 to 234 s each on 16 vCPUs (AMD EPYC, Intel Xeon).", "levels of the glass in our DFT code, once with HSE06 and twice with dielectric-dependent PBE0, 6 runs (115 atoms): 159 to 412 s each on 16 vCPUs (AMD EPYC, Intel Xeon).", "melt and quench of the film with PET-MAD, 16 runs (152 atoms): 2,171 to 4,158 s each on 4 vCPUs (AMD EPYC).", "relaxation of the sheet on the film with PET-MAD and D3, 16 runs (188 atoms): 579 to 1,018 s each on 4 vCPUs (AMD EPYC).", "r²SCAN+rVV10 relaxation of the stack in our DFT code, 16 runs (188 atoms): 88 to 176 s each on 16 vCPUs (AMD EPYC, Intel Xeon)."]}